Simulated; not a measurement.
{"series": "on bare Mo(110): MCl₃ dissociates at its bond to Cl", "what_changes": "the central atom M", "about": "These values are gathered from the members' own records, and the series may have further members that aren't given here. A pair of members is compared in the methods that have both. The methods disagree on it if two put it in opposite orders, each by more than any stated margin, and it's otherwise too close to tell if one is within that margin. Signs are counted likewise. A percentage is null where the mean size is within the margin. Agreement between methods doesn't show that they're right.", "quantities": [{"quantity": "the adsorption energy, in eV", "methods_and_checks": ["Plane-wave PAW DFT on slabs in the DFT code, with no zero-point terms. A learned potential proposed the structures, r²SCAN+rVV10 converged them, and any other method is a single point on those. This sort of step missed our check against measurements. Against 10 barriers from the gas to the dissociation of H₂, CH₄ and NH₃ on elemental metals, derived from experiments, r²SCAN+rVV10 was off by 0.34 eV on average (55% of their mean size), and too low in 9. Of 24 differences over 0.3 eV between those cases, r²SCAN+rVV10 had the right sign in 24, and was off by 0.26 eV (35%) on average. Most of the references are for a rigid face, where ours relaxes. That of H₂ on Ru is on the way in from the gas, where ours is a later saddle. No precursor was checked. RPBE has no dispersion term, so can put a state that dispersion binds, as it does a large adsorbed molecule, far too high. The methods' agreement is therefore also counted without it."], "members": [{"member": "Al (monomer)", "note": "Its own record lists a doubt.", "r²SCAN+rVV10": -2.73, "rev-vdW-DF2": -2.44, "RPBE": -1.3}, {"member": "B", "r²SCAN+rVV10": -2.37, "rev-vdW-DF2": -2.15, "RPBE": -0.95}], "agreement": {"margin": 0.03, "all methods but RPBE": {"on_each_member's_sign": {"agree": 2, "disagree": 0}, "on_each_pair's_order": {"agree": 1, "disagree": 0}}, "all methods": {"on_each_member's_sign": {"agree": 2, "disagree": 0}, "on_each_pair's_order": {"agree": 1, "disagree": 0}}, "rev-vdW-DF2 against r²SCAN+rVV10": {"on_each_member's_sign": {"agree": 2, "disagree": 0}, "on_each_pair's_order": {"agree": 1, "disagree": 0}, "mean_difference": 0.255, "mean_absolute_difference_as_percent_of_the_mean_size": 10.0, "mean_absolute_difference_in_changes_between_members_as_percent_of_their_mean_size": 19.4}, "RPBE against r²SCAN+rVV10": {"on_each_member's_sign": {"agree": 2, "disagree": 0}, "on_each_pair's_order": {"agree": 1, "disagree": 0}, "mean_difference": 1.43, "mean_absolute_difference_as_percent_of_the_mean_size": 55.9, "mean_absolute_difference_in_changes_between_members_as_percent_of_their_mean_size": 2.8}}}]}